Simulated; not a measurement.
{"step": "HfNI* + H* → HfN* + HI*", "face": "HfN(100)", "about": "Part of a network of reactions for the thermal atomic layer deposition of HfN on itself. The slab was cut from the crystal at rev-vdW-DF2's lattice (a = 4.529 Å), and is 6.9 Å thick, with its lowest 50% of atoms held and Hf and N outermost. In rev-vdW-DF2 it had the lowest surface energy of 6 endings with the film's own formula, of 6 low-index faces that aren't polar, each in its smallest cell. In rev-vdW-DF2's tests of this slab with Cl, CO and an adatom, a finer k-mesh than the energies' moved an energy of adsorption by up to 0.02 eV (1.1%), a wider cell (where the site was the same) by 0.01 eV (0.6%), and more held layers by 0.07 eV (3.0%), where the percentages are of those energies' mean size. Its low work function can bring the program's warning of density in the vacuum, but 7.5 Å more vacuum moved the energies of NH₃, NH₂ and Br by at most 0.001 eV (0.1% of their binding). Vibrations are taken on a rigid slab, so by the reduced mass the stretch of a bond to one of its N, other than H's, can be a quarter or more too low.", "method": "Plane-wave PAW DFT in our DFT code. rev-vdW-DF2 made the structures and vibrations, from starts that learned potentials proposed, and r²SCAN+rVV10, optB88-vdW and RPBE are single points on those structures. optB88-vdW is close kin to rev-vdW-DF2, so their agreement shows little, and RPBE has no dispersion, so it binds large fragments too weakly. A star marks what is adsorbed. Each fragment is alone in its cell on a clean face, where a film that grows is crowded and rough. Energies are electronic, with no zero-point energy unless they say so. The slab is Hf40N40, with its lowest 40 atoms held, in a cell of 1.03 nm² by 22.5 Å, with a dipole correction. Its k-mesh is 2×2 shifted for structures and 3×3 for energies, which are extrapolated from a Gaussian smearing of 0.2 eV. Each energy had a search for lower electronic states. rev-vdW-DF2's also tested for a magnet, and the other methods have spin only where it found one. Wavenumbers are with the slab held still, so by the reduced mass the stretch of a bond to one of its atoms is too low, by up to about half where that atom is much the lighter. Reactants and products are each at their lowest found, and apart, from runs that aren't among those timed here. Atoms count as bonded within 1.22 times the sum of their covalent radii plus 0.1 Å, and hollows of different stacking aren't told apart.", "search": "The learned potential PET-MAD began 36 scans and 80 guesses with the bonds half made, and refined the lowest. DFT tried 1 of the lowest paths, and a lower one may exist. Moves between sites and conformers are taken to be faster than the step. One calculator jumped between all these structures, which is the likely cause of any warning on its trajectory's energy.", "known_errors": ["Against 15 barriers of small molecules on Ru, Rh, Ir and NiAl, derived from measurements (three are those of functionals that match molecular beams, one of them RPBE), the mean absolute error was 0.41 eV (46% of the mean size) in rev-vdW-DF2, 0.50 (55%) in r²SCAN+rVV10, 0.35 (39%) in optB88-vdW and 0.16 (18%) in RPBE. On average rev-vdW-DF2 put the 7 from the gas 0.56 eV (77%) too low, the 5 splittings on the surface 0.29 eV (31%) too low and the 3 recombinations 0.28 eV (22%) too high. In rev-vdW-DF2, 29 differences between them of over 0.2 eV (0.87 on average) were 58% off, and 86% had the right sign. So rev-vdW-DF2 missed our pass mark (0.2 eV and 25%, with differences under 50% off and 85% right in sign). RPBE met it. Trends between faces are barely tested. No measured case had a halogen, a precursor or a large ligand, or was on Mo or a silicide.", "In all 26 whole reactions that were checked against tabulated enthalpies (of metal halides, carbonyls and RuO₄), all four methods put the way from the gaseous precursor to the film too far uphill, by a mean 1.6 to 1.9 eV a molecule (47% to 57% of the mean size). Their spread doesn't show this error, and how it's shared among the steps is unknown.", "A random 162 steps were searched again on PET-MAD alone, about three times as hard and from another seed. In rev-vdW-DF2 its top was over 0.1 eV lower (about 14% of a typical barrier) in 24, and that much higher in 11. Only 10 of the lower ones were converged saddles that lead to the products, and those were at most 0.5 eV lower.", "As a test of the program alone, VASP made r²SCAN+rVV10 single points on the same structures for 1099 steps of smaller fragments without spin. Its barriers differed from our DFT code's by a mean 0.004 eV (0.6% of their mean size), and by at most 0.03."], "outcome": "On the lowest proposed path DFT couldn't converge this step's saddle, so the barrier is only an estimate, which may be too high or too low. The top is no stationary point: DFT relaxed it with its reacting coordinates held where PET-MAD's path was highest, and with springs on any other bond within the adsorbate that was about to part. ", "in_rev-vdW-DF2": {"apart": {"HfNI*": "Hf to 4 Hf and 1 N; I to 1 Hf; N to 1 Hf", "H*": "H to 1 Hf", "HfN*": "Hf to 4 Hf and 1 N; N to 1 Hf"}, "at_the_top": {"bonds_to_the_slab_Å": {"Hf1–N(s)": [2.12], "Hf1–Hf(s)": [2.97, 3.18, 3.2, 3.25], "I2–Hf(s)": [3.08], "N3–Hf(s)": [2.0], "H4–N(s)": [1.28]}, "own_bonds_Å": {"Hf1–N3": 1.86, "I2–H4": 1.77}, "bader_charge_e": -0.64, "bader_charges_e": {"Hf1": 0.99, "I2": -0.48, "N3": -1.4, "H4": 0.25}, "work_function_eV": {"clean": 2.87, "with_it": 3.7}, "d_band_centre_of_the_bonded_atoms_when_clean_eV": 1.44, "largest_move_of_a_slab_atom_Å": 0.32, "wavenumbers_cm-1": "50i 21 59 91 99 153 173 562 589 692 764 981", "structure_Å": "Hf1 0.00 0.00 2.12; I2 3.24 3.68 2.78; N3 -0.85 -1.66 2.13; H4 2.42 4.02 1.25; Hf(s) -2.05 1.14 -0.06; Hf(s) -1.02 -2.00 0.17; Hf(s) 1.05 2.11 -0.12; Hf(s) 2.12 -0.94 -0.06; N(s) 0.02 0.07 0.00; Hf(s) 4.14 3.08 -0.10; N(s) 2.03 4.15 0.04"}}, "notes": ["HI* has no energy, as it relaxed to H* + I*."], "doubts": ["Some of these results are doubtful; see the notes after them."], "notes_on_the_results": {"doubts": ["No minimum was found for HI on this face, so the barrier leaves out the products. With HI as a gas they lie 3.28 eV above the reactants in rev-vdW-DF2, and 0.76 eV above this top, so freeing it takes at least that much more."]}, "run_times": ["a search for a fragment's poses with the learned potential PET-MAD (83 atoms): 304 s on 16 vCPUs (AMD EPYC).", "a search for a step's saddles with the learned potential PET-MAD (84 atoms): 1,922 s on 16 vCPUs (AMD EPYC).", "rev-vdW-DF2 search for a saddle and its ends in our DFT code, with the learned potential PET-MAD choosing the steps (84 atoms): 383 s on 16 vCPUs (AMD EPYC).", "rev-vdW-DF2 relaxation of a slab in our DFT code (80 atoms): 41 s on 16 vCPUs (AMD EPYC).", "rev-vdW-DF2 single point on a slab in our DFT code, with a search for lower electronic states, 3 runs (80 to 84 atoms): 29 to 673 s each on 16 vCPUs (AMD EPYC, Intel Xeon).", "r²SCAN+rVV10 single point on a slab in our DFT code, with a search for lower electronic states, 2 runs (80 to 84 atoms): 247 to 399 s each on 16 vCPUs (AMD EPYC, Intel Xeon).", "optB88-vdW single point on a slab in our DFT code, with a search for lower electronic states, 2 runs (80 to 84 atoms): 92 to 164 s each on 16 vCPUs (AMD EPYC, Intel Xeon).", "RPBE single point on a slab in our DFT code, with a search for lower electronic states, 2 runs (80 to 84 atoms): 51 to 94 s each on 16 vCPUs (AMD EPYC).", "rev-vdW-DF2 force constants of an adsorbate by finite differences in our DFT code (84 atoms): 552 s on 16 vCPUs (Intel Xeon)."]}